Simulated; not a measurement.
{"formula": "TlVO3", "space_group": "Pbcm", "property": "elastic stiffness", "method": {"name": "r²SCAN, from the stresses under strains of about 1% with the atoms relaxed, at 0 K", "program": "dft", "known_error": "In our tests of r²SCAN on semiconductors and insulators without moments, the bulk modulus was typically 6% from the measured one (167 crystals), and the shear modulus 4%, mostly too high (57)."}, "notes": ["The constants are the independent ones, in Voigt's notation, with x along a and y in the plane of a and b.", "The values leave out spin–orbit coupling.", "The remaining notes are on the crystal's structure and ground state.", "In our tests on thirteen oxides of pentavalent V, the gap in r²SCAN was from 13% narrower than the measured one to 30% wider, and more often wider."], "caution": "Some of these results are doubtful; see the notes after them.", "structure": {"cell": {"a": 5.226, "b": 11.092, "c": 5.749}, "sites": [["Tl", "4d", 0.0662, 0.0968, 0.25], ["V", "4d", 0.4658, 0.8342, 0.25], ["O", "4c", 0.4255, 0.25, 0], ["O", "4d", 0.1507, 0.8445, 0.25], ["O", "4d", 0.4116, 0.4697, 0.25]], "relaxed_in": "r²SCAN", "starting_structure": "a calculated one from the Materials Project"}, "values": {"bulk_modulus_GPa": null, "shear_modulus_GPa": null, "young_modulus_GPa": null, "poisson_ratio": null, "elastically_stable": false, "elastic_constants_GPa": {"C11": 36.5, "C12": 31.3, "C13": 29.0, "C22": 46.8, "C23": 21.5, "C33": 76.8, "C44": 12.2, "C55": -0.6, "C66": 18.2}, "density_g_per_cm3": 6.05}, "measured": ["Measured: density 6.09 g/cm³ (290 K)."], "ground_state": {"method": "r²SCAN", "program": "dft", "energy_above_hull_meV_per_atom": 2, "magnetic_order": "none"}, "notes_on_the_results": {"notes": ["The crystal is mechanically unstable, and has no moduli: the strain ε₅ lowers its energy. That strain's stiffness is so near zero that a small error could reverse this."]}, "run_times": {"this_property": ["r²SCAN relaxation in a fixed cell for the elastic constants, 7 runs (20 atoms, 60 k-points): from 12 s (1 step) to 1.9 min (6 steps) on 4 vCPUs, summing to 6.3 min."]}}